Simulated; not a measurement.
{"formula": "GdVO4", "space_group": "I4_1/amd", "property": "relaxed structure and ground state", "method": {"name": "optB86b-vdW", "program": "VASP 6.6.1", "in_general": "The crystal is relaxed with density functional theory in VASP, a plane-wave PAW code, using optB86b-vdW, a nonlocal van der Waals functional, with spin. DFT starts from a learned potential's guess (PET-MAD or PET-OMat) where that lies near the starting structure, and from the starting structure too where the guess goes far. A few collinear magnetic orders are tried wherever a moment survives, and the relaxation keeps the starting symmetry unless such an order lowers it. All this is at 0 K, for perfectly ordered crystals, without zero-point energy, spin–orbit coupling or a Hubbard U. VASP gives the energies, forces and stresses, and our own optimiser moves the atoms and the cell, with the stress corrected for the finite cutoff."}, "structure": {"origin_choice": 2, "cell": {"a": 7.219, "c": 6.346}, "sites": [["Gd", "4a", 0, 0.75, 0.125], ["V", "4b", 0, 0.25, 0.375], ["O", "16h", 0, 0.0667, 0.2027]], "relaxed_in": "optB86b-vdW", "starting_structure": "a measured one from the Crystallography Open Database", "before_relaxation": {"space_group": "I4_1/amd", "origin_choice": 2, "cell": {"a": 7.19, "c": 6.33}, "sites": [["Gd", "4a", 0, 0.75, 0.125], ["V", "4b", 0, 0.25, 0.375], ["O", "16h", 0, 0.06, 0.225]]}}, "values": {"volume_Å3_per_atom": 13.78, "density_g_per_cm3": 5.47, "formation_energy_eV_per_atom": -3.175, "band_gap_eV": 2.95, "least_direct_gap_eV": 2.95, "magnetic_order": "antiferromagnetic", "net_spin_moment_μB_per_formula_unit": 0.0, "largest_atomic_spin_moment_μB": 6.82}, "measured": ["Measured at an unlisted temperature: a = 7.190 Å and c = 6.330 Å (Milligan and Vernon, Journal of Physical Chemistry 56, 145, 1952; COD 1527824). The relaxed volume is 1.1% larger. In the measured cell, the relaxed fractional coordinates put every atom within 0.15 Å of its measured place."], "notes_on_the_results": {"notes": ["Relaxed GdVO₄: space group I4_1/amd, 12 atoms in the primitive cell, 13.78 Å³ per atom, 5.47 g/cm³", "Neighbours: Gd has 8 O (4 at 2.34 and 4 at 2.47 Å) [distorted GdO₈ triangular dodecahedron]. V has 4 O at 1.72 Å [VO₄ tetrahedron, angles 101 to 114°]. O has 1 V at 1.72 Å and 2 Gd at 2.34 and 2.47 Å. The shortest Gd–V distance is 3.17 Å, Gd–Gd 3.94 Å and V–V 3.94 Å.", "DFT ends in this structure both from the starting structure and from a learned potential's guess.", "Formation energy: −3.175 eV per atom, from hcp Gd (space group P6_3/mmc, antiferromagnetic in optB86b-vdW, unlike the real metal), bcc V (space group Im-3m) and O₂ molecules.", "Magnetism: antiferromagnetic, with no net moment. Spins are opposed in all of the Gd–Gd pairs at 3.94 Å. The spins form alternating (110) layers, 2.6 Å apart. The moments within atomic spheres, whose radii are about 0.4 of each atom's shortest bond and so grow with it, are Gd ±6.82 μB.", "This is the lowest state found from six collinear starts. On the structure relaxed from parallel spins, rougher runs with fewer k-points give the states these energies in meV per Gd, by the share of Gd–Gd pairs that are opposed: half at 3.94 Å, half at 5.97 Å and all at 6.01 Å, −3.5; half at 3.94 Å, half at 5.97 Å and half at 6.01 Å, −2.8; 3/4 at 3.94 Å, 1/4 at 5.97 Å and half at 6.01 Å, −2.4; this order (all at 3.94 Å, all at 5.97 Å and none at 6.01 Å), −2.0; parallel, 0. With the full k-points, and relaxed only where that promised a gain, this state lies 2.0 meV per Gd below parallel spins. Relaxing this order promised next to no gain, so its structure is the one to which the parallel start relaxed. The order that is lowest in the list ends 1.2 meV per Gd above this one. The list leaves out further states, from −1.5 up.", "Band gap (optB86b-vdW): 2.95 eV, direct, at Γ."]}, "run_times": {"this_calculation": ["VASP, optB86b-vdW single point, 8 runs (12 atoms, spin-polarised): from 66 s (3×3×3 k-mesh, light settings) to 4.8 min (5×5×5 k-mesh) on 16 vCPUs, summing to 20 min.", "VASP, optB86b-vdW single point, 6 runs (24 atoms, spin-polarised): from 2.8 min (16 k-points, light settings) to 9.6 min (54 k-points) on 32 vCPUs, summing to 29 min.", "The learned potential PET-OMat, finite-difference Hessian to precondition DFT's relaxation, 2 runs (12 atoms): 8 s each on 4 vCPUs (AMD EPYC).", "VASP, optB86b-vdW relaxation, 2 runs (12 atoms, 3×3×3 k-mesh, spin-polarised): 4.0 min (3 steps) and 6.6 min (5 steps) on 16 vCPUs.", "VASP, optB86b-vdW single point with band energies (12 atoms, 108 k-points, bands at 64 k-points, spin-polarised): 6.2 min on 16 vCPUs (AMD EPYC).", "Together these used 25 vCPU-hours."]}}